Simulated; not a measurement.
{"formula": "CePuH2Cl4", "space_group": "P-6m2", "property": "magnetic ground state among collinear orders", "method": {"name": "r²SCAN+rVV10", "program": "dft", "known_error": "On compounds of Ce, Yb and the actinides in our tests, it told rightly whether a magnet has a net moment or is an antiferromagnet in 29 of 41, and gave moments to 30 of 43 that have no magnetic order."}, "notes": ["The moments are spins alone, and a site's is that within a sphere whose radius is about 0.4 of its atom's shortest bond.", "The values with spin–orbit coupling rest on a further run, with no atom moved and the spins started along c. All the others leave it out. A small change in Ce's spin doesn't show that the coupling matters little.", "r²SCAN leaves the 4f electron of trivalent Ce at the Fermi level, which can make an insulator a metal. A partly filled 4f shell has several states in r²SCAN, and a calculation can end in one that is up to 0.1 eV per atom above the lowest.", "A partly filled 5f shell has several states in r²SCAN, and a calculation can end in one that is up to 0.1 eV per atom above the lowest, with another gap and another ranking of the magnetic orders.", "The moments on plutonium are the spins alone, without the orbital moment, which opposes the spin and is usually as large or larger. The real moments on plutonium, and their order, may be quite different, or they may vanish. With five 5f electrons plutonium's real moment is about 1 μB at most, and with six it is zero, so a larger spin here doesn't mean a larger real moment.", "r²SCAN puts the filled 5f levels of plutonium too high and the empty ones too low, so the real gap may be much wider than r²SCAN's, as it was by 1.5 to 2 eV in our tests of three dioxides.", "The nearest spins form triangles, whose three spins can't all be opposed. So a non-collinear order, which this search leaves out, may be lower.", "The moment on Ce is the spin alone, without the orbital moment, which opposes the spin and is usually larger."], "caution": "Some of these results are doubtful; see the notes after them.", "values": {"magnetic_order": "antiferromagnetic", "kind_of_order_is_decided_in_this_method": true, "net_moment_μB_per_formula_unit": 0.0, "site_moments_μB": {"Ce": [0.92, -0.92], "Pu": [4.31, -4.31]}, "with_spin_orbit": {"sizes_of_spin_moments_μB": {"Ce": 0.9, "Pu": 4.13}}, "without_it_on_the_same_k_points": {"sizes_of_spin_moments_μB": {"Ce": 0.92, "Pu": 4.31}}, "list_of_orders_from_another_structure_or_filling": [{"order": "the ground state's order (spins opposed in 2/3 of the Pu–Pu pairs at 3.92 Å, all at 6.77 Å, half at 6.79 Å and half of the Ce–Pu pairs at 6.44 Å)", "energy_meV_per_magnetic_atom": -9.7}, {"order": "spins opposed in 2/3 of the Pu–Pu pairs at 3.92 Å, all at 6.77 Å, half at 6.79 Å and all of the Ce–Pu pairs at 6.44 Å", "energy_meV_per_magnetic_atom": -9.6}, {"order": "Ce opposed to Pu (spins opposed in none of the Pu–Pu pairs at 3.92 Å, none at 6.77 Å, none at 6.79 Å and all of the Ce–Pu pairs at 6.44 Å)", "energy_meV_per_magnetic_atom": -7.4}, {"order": "parallel spins", "energy_meV_per_magnetic_atom": 0}]}, "structure": {"cell": {"a": 3.92, "c": 12.858}, "sites": [["Ce", "1a", 0, 0, 0], ["Pu", "1b", 0, 0, 0.5], ["H", "1c", "1/3", "2/3", 0], ["H", "1f", "2/3", "1/3", 0.5], ["Cl", "2h", "1/3", "2/3", 0.3637], ["Cl", "2i", "2/3", "1/3", 0.1392]], "relaxed_in": "r²SCAN+rVV10", "starting_structure": "a calculated one from the Open Quantum Materials Database"}, "ground_state": {"method": "r²SCAN+rVV10", "program": "dft", "energy_above_hull_meV_per_atom": 22}, "notes_on_the_results": {"notes": ["By their coarse meshes of k-points, the list's energies can be several meV off.", "The runs in the list of orders had another structure, spin state or filling of the orbitals than the ground state, so their energies don't measure the coupling of its spins.", "Pu spins are opposed in 2/3 of the Pu–Pu pairs at 3.92 Å. Ce spins are opposed in 2/3 of the Ce–Ce pairs at 3.92 Å. The spins form (101) layers 1.6 Å apart, two up and two down.", "This is the lowest state found from 16 collinear starts. The list's distances and energies, per Ce or Pu atom, are from rougher runs with fewer k-points, on one structure close to the final one. With the two compared states relaxed and with the full k-points, this state lies 3.9 meV per Ce or Pu atom below parallel spins. The list leaves out further states, from +55 up.", "Parallel spins gain 109 meV per Ce or Pu atom on leaving the crystal's symmetry, under which the electrons share a degenerate level's orbitals equally. That comes from filling some of those orbitals rather than others, together with the distortion, and mostly from the filling if the atoms hardly move. The comparison of the orders allows for it.", "Spin–orbit coupling, which the search of orders leaves out, splits an f shell's levels by itself, so the real crystal may gain nothing by distorting.", "A distortion to a lower symmetry strains the crystal by up to 0.2% and shifts atoms by up to 0.02 Å, which is averaged out in the structure that is given."]}}